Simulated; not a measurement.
{"formula": "C8H4O4Sn", "space_group": "C2", "property": "dielectric response", "method": {"name": "r²SCAN perturbation theory for the field, and r²SCAN+rVV10 finite displacements for the vibrations, at 0 K", "program": "dft"}, "notes": ["Harmonic stretches of bonds to H lie several per cent above the real ones.", "Any group that turns in the real crystal, and would add to the static permittivity, is held here in one orientation.", "The indices and the reflectance, at normal incidence, hold well below the gap and above the vibrations, and the polarisability is by Clausius and Mossotti's relation. A single permittivity is a mean over directions, and the single index and the reflectance follow from the mean electronic permittivity. The principal indices are listed lowest first, and the birefringence is their spread.", "Tensors have x along a and y in the plane of a and b, and a Born tensor is that of the atom at its site's listed position, with a row for each direction of the field. An element's sites are numbered in the structure's order.", "The listed frequencies are harmonic, at Γ and transverse, with each degenerate set given once. Stability away from Γ wasn't calculated.", "The static permittivity is for a cell that keeps its shape, so it leaves out any part from a piezoelectric strain.", "The values leave out spin–orbit coupling.", "The remaining notes are on the crystal's structure and ground state.", "The gap in r²SCAN+rVV10 is typically 20 to 30% too narrow, by our tests."], "values": {"static_permittivity": 5.67, "electronic_permittivity": 3.36, "ionic_permittivity": 2.32, "refractive_index": 1.83, "principal_refractive_indices": [1.744, 1.763, 1.98], "birefringence": 0.237, "reflectance_below_the_gap": 0.086, "electronic_polarisability_Å3_per_formula_unit": 19.7, "static_permittivity_tensor": [[7.29, 0, 0.09], [0, 5.02, 0], [0.09, 0, 4.71]], "electronic_permittivity_tensor": [[3.85, 0, 0.23], [0, 3.04, 0], [0.23, 0, 3.18]], "born_charges_e": [{"site": "Sn", "mean": 2.94, "tensor": [[3.37, -0.05, 0.16], [-0.41, 2.91, 0.05], [0.04, 0.2, 2.55]]}, {"site": "H1", "mean": 0.13, "tensor": [[0.01, -0.05, -0.02], [-0.04, 0.16, 0.11], [0.03, 0.09, 0.22]]}, {"site": "H2", "mean": 0.08, "tensor": [[0.13, 0.03, 0.01], [0.04, 0.02, -0.12], [0.03, -0.19, 0.09]]}, {"site": "H3", "mean": 0.15, "tensor": [[0.07, 0.07, -0.01], [0.07, 0.18, -0.06], [-0.03, -0.04, 0.21]]}, {"site": "H4", "mean": 0.1, "tensor": [[-0.03, -0.03, -0.02], [-0.04, 0.14, -0.05], [-0.11, -0.05, 0.2]]}, {"site": "C1", "mean": 1.94, "tensor": [[2.85, -0.12, 0.02], [-0.07, 1.58, 0.87], [0.08, 1.0, 1.38]]}, {"site": "C2", "mean": -0.16, "tensor": [[-0.06, 0.21, -0.07], [0.12, -0.15, 0.03], [-0.16, 0.08, -0.28]]}, {"site": "C3", "mean": -0.39, "tensor": [[-0.12, 0.08, 0.05], [0.07, -0.49, -0.42], [0.13, -0.41, -0.56]]}, {"site": "C4", "mean": -0.03, "tensor": [[-0.11, -0.08, 0.05], [0.21, -0.02, -0.07], [-0.3, -0.13, 0.03]]}, {"site": "C5", "mean": 0.03, "tensor": [[0.09, -0.06, 0], [0.02, 0.05, 0.12], [0.11, 0.17, -0.06]]}, {"site": "C6", "mean": -0.09, "tensor": [[-0.13, -0.13, -0.11], [0.08, -0.05, 0.15], [0.07, 0.13, -0.08]]}, {"site": "C7", "mean": 1.69, "tensor": [[1.95, -0.6, 0.21], [-0.35, 1.29, 0.98], [0.47, 0.42, 1.84]]}, {"site": "C8", "mean": -0.13, "tensor": [[-0.04, 0.2, 0.12], [0.08, -0.19, 0.01], [0.14, 0.09, -0.16]]}, {"site": "O1", "mean": -1.49, "tensor": [[-1.42, 0.39, -0.45], [0.41, -1.62, 0.87], [-0.42, 1.0, -1.42]]}, {"site": "O2", "mean": -1.61, "tensor": [[-2.35, 1.1, 0.7], [0.77, -1.62, -0.4], [0.58, -0.66, -0.88]]}, {"site": "O3", "mean": -1.47, "tensor": [[-1.94, 0.86, -0.39], [0.53, -1.03, -0.54], [-0.23, -0.18, -1.44]]}, {"site": "O4", "mean": -1.69, "tensor": [[-2.27, 1.06, -0.27], [0.42, -1.16, -0.81], [-0.42, -0.19, -1.63]]}], "infrared_active_frequencies_cm-1": [49, 67, 76, 77, 80, 90, 92, 107, 107, 116, 119, 129, 144, 148, 149, 155, 171, 179, 200, 205, 216, 237, 243, 246, 261, 301, 312, 379, 384, 407, 412, 438, 439, 475, 475, 572, 572, 596, 598, 667, 668, 705, 707, 714, 716, 770, 771, 792, 793, 816, 816, 844, 850, 878, 880, 897, 901, 983, 992, 1017, 1018, 1061, 1062, 1105, 1106, 1159, 1163, 1179, 1181, 1186, 1189, 1289, 1290, 1366, 1366, 1384, 1387, 1398, 1427, 1462, 1468, 1505, 1508, 1530, 1572, 1586, 1587, 1606, 1614, 1630, 1630, 3152, 3155, 3181, 3181, 3193, 3194, 3208, 3208], "permittivity_that_each_adds": [0.07, 0.0, 0.08, 0.29, 0.0, 0.04, 0.04, 0.08, 0.07, 0.28, 0.13, 0.04, 0.01, 0.16, 0.08, 0.18, 0.02, 0.06, 0.01, 0.04, 0.05, 0.01, 0.04, 0.03, 0.01, 0.05, 0.0, 0.0, 0.0, 0.0, 0.1, 0.0, 0.0, 0.04, 0.04, 0.0, 0.02, 0.0, 0.0, 0.01, 0.01, 0.0, 0.02, 0.01, 0.01, 0.0, 0.01, 0.01, 0.0, 0.0, 0.0, 0.01, 0.0, 0.0, 0.01, 0.0, 0.0, 0.0, 0.0, 0.0, 0.0, 0.0, 0.0, 0.0, 0.0, 0.0, 0.0, 0.0, 0.0, 0.0, 0.0, 0.0, 0.0, 0.0, 0.0, 0.01, 0.02, 0.04, 0.01, 0.0, 0.0, 0.0, 0.0, 0.0, 0.05, 0.0, 0.01, 0.0, 0.0, 0.0, 0.0, 0.0, 0.0, 0.0, 0.0, 0.0, 0.0, 0.0, 0.0], "other_optical_frequencies_cm-1": [], "highest_polar_longitudinal_frequency_cm-1": 3208}, "structure": {"cell": {"a": 14.114, "b": 4.783, "c": 12.671, "beta": 118.56}, "sites": [["Sn", "4c", 0.1362, -0.0147, 0.045], ["H", "4c", 0.0849, 0.0389, 0.6417], ["H", "4c", 0.0999, 0.2273, 0.473], ["H", "4c", 0.2079, 0.6442, 0.296], ["H", "4c", 0.247, 0.0349, 0.4395], ["C", "4c", 0.0199, 0.3993, 0.1557], ["C", "4c", 0.02, 0.9506, 0.6536], ["C", "4c", 0.0401, 0.6277, 0.244], ["C", "4c", 0.0428, 0.739, 0.7377], ["C", "4c", 0.0839, 0.057, 0.4101], ["C", "4c", 0.1445, 0.7332, 0.3102], ["C", "4c", 0.1572, 0.6424, 0.8043], ["C", "4c", 0.1663, 0.9492, 0.3916], ["O", "4c", 0.0736, 0.2927, 0.8946], ["O", "4c", 0.0969, 0.3326, 0.1366], ["O", "4c", 0.1935, 0.4832, 0.7549], ["O", "4c", 0.2189, 0.742, 0.9101]], "relaxed_in": "r²SCAN+rVV10", "starting_structure": "a measured one from the Crystallography Open Database"}, "ground_state": {"method": "r²SCAN+rVV10", "program": "dft", "energy_above_hull_meV_per_atom": 233, "magnetic_order": "none"}, "notes_on_the_results": {"notes": ["Light that passes straight through the layers has indices of 1.744 and 1.958, which differ by 0.214.", "For a field straight across the layers the static permittivity is 4.71. Of the 2.32 that the ions add to the mean permittivity, 0.29 comes from the vibration at 77 cm⁻¹ (kinetic energy 68% Sn and 25% O) and 0.28 from that at 116 cm⁻¹ (50% C, 23% Sn and 20% O). The polar vibrations' mean frequency, weighted by what each adds and taken over inverse squares, is 124 cm⁻¹. That leaves out those under 76 cm⁻¹, which together add only 0.07.", "The lowest optical vibration's kinetic energy is 46% C and 45% O, and the highest one's 92% H."], "on_the_method": {"known_error": "In our tests against measurements, in r²SCAN, electronic permittivities of main-group and closed-shell compounds were typically 4% too high (65 crystals), and static ones under 20 were 4% off (85, mostly measured at room temperature), but no tested crystal was molecular or hydrogen-bonded."}}, "run_times": {"this_property": ["r²SCAN+rVV10 finite-difference Γ-point phonons with their ground state (34 atoms, 48 k-points): 7.3 min on 16 vCPUs (AMD EPYC).", "r²SCAN DFPT permittivity and Born charges with their ground state (34 atoms, 48 k-points, further k-points of its own for the field's response): 14 s on 16 vCPUs (AMD EPYC).", "Together these used 2.0 vCPU-hours."]}}